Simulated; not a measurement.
{"formula": "Ba2ThHfO6", "space_group": "I4/m", "property": "effective masses", "method": {"name": "r²SCAN without spin–orbit coupling or phonons, as the bare bands' conductivity masses, averaged over each edge's carriers at 300 K", "program": "The DFT code and BoltzTraP2 26.3.1", "known_error": "We have no test on the bands of thorium, whose masses depend strongly on the functional."}, "notes": ["A carrier's mass is the harmonic mean over directions.", "The distance to the next band is the least at one k-point, among the states within 0.1 eV of the edge.", "In reality an actinide's 5f bands are much changed by spin–orbit coupling and by correlation, which are left out, so the figures for any edge that is made of them are only a rough guide.", "Coordinates of k are in the reciprocal axes of the conventional cell.", "The remaining notes are on the crystal's structure and ground state.", "The gap in r²SCAN is typically 20 to 30% too narrow, by our tests.", "With spin–orbit coupling a gap in r²SCAN is usually too narrow, so it needn't be nearer the real one than the gap without."], "structure": {"cell": {"a": 6.11, "c": 8.79}, "sites": [["Ba", "4d", 0, 0.5, 0.25], ["Th", "2a", 0, 0, 0], ["Hf", "2b", 0, 0, 0.5], ["O", "4e", 0, 0, 0.2614], ["O", "8h", 0.2124, 0.3123, 0]], "relaxed_in": "r²SCAN", "starting_structure": "a calculated one from the Alexandria database"}, "values": {"electron_mass_mₑ": 0.89, "electron_masses_by_direction_mₑ": {"in the ab plane": 0.96, "along c": 0.78}, "electron_density_of_states_mass_mₑ": 1.9, "effective_density_of_conduction_states_at_300_K_per_cm3": 6.6e+19, "conduction_bottom_at": "Γ", "distance_to_the_next_conduction_band_eV": 0.0, "hole_mass_mₑ": 1.2, "hole_masses_by_direction_mₑ": {"in the ab plane": 1.0, "along c": 2.4}, "hole_density_of_states_mass_mₑ": 9.3, "effective_density_of_valence_states_at_300_K_per_cm3": 7.2e+20, "valence_top_at": "near k = (0.18, 0.74, 0)", "distance_to_the_next_valence_band_eV": 0.0}, "ground_state": {"method": "r²SCAN", "program": "dft", "energy_above_hull_meV_per_atom": 39, "magnetic_order": "none"}, "notes_on_the_results": {"notes": ["Two bands meet at the conduction bottom, to within 5 meV.", "The valence band comes within 0.02 eV of its top at a point near k = (0.5, 0.5, 0.39) too."]}, "run_times": {"this_property": ["r²SCAN single point with band energies, 2 runs (10 atoms, 4×4×4 k-mesh): 8 s (bands at 1 k-point) and 12 s (bands at 48 k-points) on 4 vCPUs (Intel Xeon).", "r²SCAN single point with band energies, 5 runs (10 atoms, 4×4×4 k-mesh): from 8 s to 11 s (both of those: bands at 320 k-points) on 16 vCPUs (Intel Xeon), summing to 47 s.", "BoltzTraP2, band interpolation and Boltzmann transport (10 atoms, 9 bands, 813 irreducible k-points): 30 s on 4 vCPUs (Intel Xeon).", "Together these used 16 vCPU-minutes."]}}